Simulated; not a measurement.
{"formula": "Ba3SbBO3", "space_group": "P6_3/mmc", "property": "vacancy", "of": {"defect": "B vacancy", "charge": 0, "ends_as": "another defect, in which one Sb atom has left its own site and ends 1.3 Å from the empty one"}, "method": {"name": "r²SCAN+rVV10 supercell, relaxed in a fixed cell", "program": "dft", "known_error": "In 25 pure metals the vacancy's energy was 0.3 eV from the measured one on average and up to 1.1 eV off, and five vacancies other than O's in compounds with a gap were 0.2 to 1.1 eV too low; no alloy or metallic compound was checked, and of magnetic compounds only two oxides, whose O vacancies were 0.3 and 0.9 eV too high."}, "notes": ["It is in a supercell of 64 atoms that repeats every 11.1 Å.", "In the compound the chemical potential of B is at most its element's, and wherever it is lower, the vacancy costs less by as much.", "Only the neutral defect was calculated, though in a crystal with a gap a charged one may cost less.", "The values leave out spin–orbit coupling.", "The remaining notes are on the crystal's structure and ground state.", "The gap in r²SCAN+rVV10 is typically 20 to 30% too narrow, by our tests."], "values": {"formation_energy_with_its_atom_put_in_its_element_eV": 8.05, "the_same_with_no_atom_moved_eV": 10.38, "element_as": "α-rhombohedral B (space group R-3m)", "change_of_net_moment_muB": 1.0}, "structure": {"cell": {"a": 5.571, "c": 14.535}, "sites": [["Ba", "2b", 0, 0, 0.25], ["Ba", "4f", "1/3", "2/3", 0.6094], ["Sb", "2a", 0, 0, 0], ["B", "2c", "1/3", "2/3", 0.25], ["O", "6h", 0.4774, 0.9548, 0.25]], "relaxed_in": "r²SCAN+rVV10", "starting_structure": "a calculated one, made by putting other elements into a structure from the Materials Project or the Crystallography Open Database and relaxing it with the learned potential PET-OMat"}, "ground_state": {"method": "r²SCAN+rVV10", "program": "dft", "energy_above_hull_meV_per_atom": 0, "magnetic_order": "none"}, "notes_on_the_results": {"notes": ["Relaxing moves the nearest atoms: 3 O by 0.26 Å outwards. The distances that shorten by 0.4 Å or more, to under 3.6 Å, are 2 O–Sb from 4.58 to 1.99 Å, 3 Ba–Sb from 6.64 to 3.48 Å and 1 O–Sb from 5.87 to 2.04 Å. One further Sb atom moves by 4.0 Å.", "The crystal's gap in r²SCAN+rVV10 is 1.89 eV, and the vacancy leaves 2.0 electrons in it, about 0.9 eV above the valence band, and 1.0 electrons in it, about 1.5 eV above the valence band.", "A learned potential (PET-OMat) gave DFT its first guess. It also pushed the atoms around this vacancy to look for other minima, and the lowest that it reached in that way led DFT to a higher form. Two further starting structures for DFT had a new bond between two of the vacancy's anions, or one anion moved into the empty site. Those gave no clearly lower form. The potential also relaxed nearby atoms of other elements into the empty site. Only its lowest result was a further starting structure for DFT, with one Sb moved in from 4.9 Å away. That led to the lowest form, in which that Sb ends 1.3 Å from the site. A form with the site still empty could persist behind a barrier, which wasn't calculated. Such a search can miss a still lower form. Also relaxed: the same site from its first guess, 0.99 eV higher (its largest move is O's 0.43 Å); the same site from a pushed guess, 1.27 eV higher (its largest move is O's 0.52 Å and its shortest new contact is O–O at 1.51 Å). That comparison is only on the relaxation's coarser k-points."]}, "run_times": {"this_property": ["The learned potential PET-OMat, relaxations of a supercell with a vacancy (63 atoms, 1 defect position): 32 s on 16 vCPUs (Intel Xeon).", "r²SCAN+rVV10 relaxation in a fixed cell, 10 runs (63 atoms, 2×2×2 k-mesh): from 46 s (6 steps) to 1.8 min (spin-polarised, 2 steps) on 16 vCPUs (Intel Xeon), summing to 11 min.", "r²SCAN+rVV10 single point, 12 runs (63 atoms, spin-polarised): from 26 s to 2.3 min (both of those: 2×2×2 k-mesh) on 16 vCPUs, summing to 12 min.", "r²SCAN+rVV10 single point, 2 runs (16 atoms): 12 s (72 k-points) and 16 s (32 k-points) on 4 vCPUs (Intel Xeon).", "r²SCAN+rVV10 relaxation in a fixed cell, 3 runs (2×2×2 k-mesh): from 32 s (63 atoms, 6 steps) to 2.5 min (63 atoms, spin-polarised, 6 steps) on 16 vCPUs (Intel Xeon), summing to 4.4 min.", "r²SCAN+rVV10 single point, 4 runs (63 atoms, 2×2×2 k-mesh, spin-polarised): 2.4 to 9.5 min each on 4 vCPUs (Intel Xeon), summing to 22 min.", "r²SCAN+rVV10 single point (63 atoms, 18 k-points, spin-polarised): 2.5 min on 16 vCPUs (Intel Xeon).", "Together these used 9.8 vCPU-hours.", "Its runs, timed or not, include those on the perfect crystal, but not any shared ones behind its element's energy.", "Besides those, the learned potential PET-OMat, relaxations with an atom of another element moved into the empty site: 7 min on 16 vCPUs (Intel Xeon), for 64 vacancies at once."]}}